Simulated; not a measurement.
{"formula": "SrCaZnSbAs", "space_group": "Cmc2_1", "property": "surface energy and band edges", "of": {"face": "(0 1 0)", "termination": "Sr, with As at 0.96 Å beneath it as cut"}, "method": {"name": "r²SCAN+rVV10 on a slab, with HSE06 for the band edges that are marked so", "program": "dft", "known_error": "In our tests on ten faces, ionisation energies were on average 0.4 eV off in HSE06 and 0.8 in r²SCAN, and up to 1.1 and 1.7 too low (MgO), and seven faces' affinities 0.3 and 0.4 eV off on average, and up to 0.9 and 1.2; the surface energy is untested."}, "notes": ["The band edges are the crystal's own, and leave out the face's states in the gap.", "The cut breaks 12.1 Sr–As (3.10 Å) bonds per nm², for the two new faces together.", "The slab is bare and stoichiometric. A learned potential (PET-OMat) chose its cut and starting positions, from which r²SCAN+rVV10 relaxed it, with its middle held. A reconstruction may have been missed.", "The values leave out spin–orbit coupling.", "The remaining notes are on the crystal's structure and ground state.", "Without spin–orbit coupling, a narrow gap in r²SCAN+rVV10 of a compound of Sb, Te, Hg or Tl can be too wide as well as too narrow."], "structure": {"cell": {"a": 4.392, "b": 16.537, "c": 7.512}, "sites": [["Sr", "4a", 0, 0.2175, 0], ["Ca", "4a", 0, 0.0285, 0.3551], ["Zn", "4a", 0, 0.4101, 0.1962], ["Sb", "4a", 0, 0.4305, 0.5681], ["As", "4a", 0, 0.1596, 0.609]], "relaxed_in": "r²SCAN+rVV10", "starting_structure": "a calculated one from the Open Quantum Materials Database", "slab": {"atoms": 30, "thickness_A": 24.8, "surface_cell": {"a": 4.39, "b": 7.51, "gamma": 90.0}}}, "values": {"surface_energy_J_per_m2": 0.97, "ionisation_energy_eV": 2.37, "electron_affinity_eV": 1.67, "ionisation_energy_hse06_eV": 2.45, "electron_affinity_hse06_eV": 1.47, "gap_at_face_eV": 0.49, "empty_surface_states_below_conduction_bottom_eV": 0.2, "tensile_surface_stress_averaged_over_directions_N_per_m": -0.1, "outer_atoms_move_out_from_slab_middle_A": {"Sr": -0.32}}, "ground_state": {"method": "r²SCAN+rVV10", "program": "dft", "energy_above_hull_meV_per_atom": 21, "magnetic_order": "none"}, "notes_on_the_results": {"notes": ["Another cut of this face gives 1.03 J/m²."]}, "run_times": {"this_property": ["The learned potential PET-OMat, first guess at the structure, which DFT may not use (10 atoms): 9 s on 4 vCPUs (Intel Xeon).", "The learned potential PET-OMat, screening and relaxations of candidate slabs, 3 runs (at most 128 atoms): from 42 s (1 face) to 4.0 min (13 faces) on 16 vCPUs, summing to 5.6 min.", "r²SCAN+rVV10 relaxation in a fixed cell, 8 runs (cell with vacuum): from 13 s (20 atoms, 18 k-points, 6 steps) to 1.9 min (80 atoms, 6 k-points, 6 steps) on 16 vCPUs, summing to 6.2 min.", "r²SCAN+rVV10 single point, 11 runs: from 9 s (20 atoms, 28 k-points, cell with vacuum) to 66 s (80 atoms, 8 k-points, cell with vacuum) on 16 vCPUs, summing to 5.2 min.", "r²SCAN+rVV10 single point, 4 runs: from 24 s (10 atoms, 120 k-points) to 27 s (20 atoms, 12 k-points, cell with vacuum) on 4 vCPUs, summing to 1.7 min.", "r²SCAN+rVV10 single point with band energies, 4 runs (cell with vacuum): from 65 s (30 atoms, 28 k-points, bands at 26 k-points) to 3.7 min (80 atoms, 8 k-points, bands at 14 k-points) on 16 vCPUs (AMD EPYC), summing to 7.5 min.", "r²SCAN+rVV10 single point with band energies, 2 runs (10 atoms, bands at 1 k-point): 12 s (72 k-points) and 13 s (80 k-points) on 4 vCPUs (AMD EPYC).", "HSE06 single point with band energies (10 atoms, 72 k-points, bands at 2 k-points): 32 s on 16 vCPUs (AMD EPYC).", "HSE06 single point, 4 runs (cell with vacuum): from 49 s (20 atoms, 12 k-points) to 2.4 min (50 atoms, 3 k-points) on 16 vCPUs (AMD EPYC), summing to 5.8 min.", "Together these used 8.4 vCPU-hours.", "These runs were for 4 cuts of its faces together."]}}